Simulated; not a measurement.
{"formula": "C23H22BrN3O3", "space_group": "P1", "property": "Bader charges", "method": {"name": "r²SCAN+rVV10, with Bader's analysis of the density", "program": "our DFT code", "known_error": "In our tests on over 100 crystals, our DFT code's and VASP's mean charges of an element differed by 0.01 e in the median, and by about 0.3 e at most, in perchlorates, where our DFT code's match a calculation with all the electrons."}, "notes": ["Sites are numbered by element in the order of the structure's list, and are given only where an element's atoms differ by 0.05 e or more.", "A Bader charge is not an oxidation state: in a salt it's usually smaller, and in an alloy it also counts how the atoms share the space.", "Our own script averages the atoms' charges, and gives any maximum of the density on a bond between two like atoms of a non-metal or metalloid to those atoms.", "The remaining notes are on the crystal's structure and ground state.", "In a crystal of molecules, the gap in r²SCAN+rVV10 was typically 35 to 45% narrower than by G₀W₀ in our tests."], "structure": {"cell": {"a": 5.558, "b": 7.831, "c": 11.921, "alpha": 80.82, "beta": 88.17, "gamma": 74.05}, "sites": [["C", "1a", 0, 0, 0], ["C", "1a", -0.0006, 0.8135, 0.9855], ["C", "1a", 0.0281, 0.2303, 0.7544], ["C", "1a", 0.0769, 0.2363, 0.6393], ["C", "1a", 0.0619, 0.9356, 0.3242], ["C", "1a", 0.0795, 0.3196, 0.1263], ["C", "1a", 0.1279, 0.9477, 0.2097], ["C", "1a", 0.1514, 0.5911, 0.8563], ["C", "1a", 0.2417, 0.4437, 0.2654], ["C", "1a", 0.2344, 0.8429, 0.4099], ["C", "1a", 0.3338, 0.5696, 0.7758], ["C", "1a", 0.3738, 0.8638, 0.1829], ["C", "1a", 0.4217, 0.288, 0.3378], ["C", "1a", 0.4479, 0.71, 0.7796], ["C", "1a", 0.4766, 0.7602, 0.3797], ["C", "1a", 0.549, 0.7692, 0.2671], ["C", "1a", 0.7016, 0.0894, 0.7343], ["C", "1a", 0.7527, 0.0928, 0.619], ["C", "1a", 0.7912, 0.1438, 0.9281], ["C", "1a", 0.8385, 0.1584, 0.8026], ["C", "1a", 0.8605, 0.2538, 0.097], ["C", "1a", 0.9388, 0.1679, 0.5712], ["C", "1a", 0.9336, 0.0434, 0.1191], ["H", "1a", 0.0184, 0.5168, 0.8868], ["H", "1a", 0.139, 0.2784, 0.8088], ["H", "1a", 0.1506, 0.5494, 0.3144], ["H", "1a", 0.1773, 0.0258, 0.9723], ["H", "1a", 0.2238, 0.2936, 0.6023], ["H", "1a", 0.1797, 0.8328, 0.4982], ["H", "1a", 0.3306, 0.2398, 0.4139], ["H", "1a", 0.3331, 0.501, 0.1925], ["H", "1a", 0.3833, 0.4675, 0.7218], ["H", "1a", 0.4348, 0.8669, 0.0955], ["H", "1a", 0.4904, 0.1765, 0.2901], ["H", "1a", 0.5805, 0.3302, 0.3637], ["H", "1a", 0.5537, 0.0338, 0.772], ["H", "1a", 0.6026, 0.7382, 0.73], ["H", "1a", 0.614, 0.1078, 0.9456], ["H", "1a", 0.6449, 0.0385, 0.5666], ["H", "1a", 0.7364, 0.7014, 0.2435], ["H", "1a", 0.7034, 0.3072, 0.1502], ["H", "1a", 0.624, 0.3952, 0.9655], ["H", "1a", 0.7605, 0.0069, 0.143], ["H", "1a", 0.8709, 0.9973, 0.3473], ["H", "1a", 0.9748, 0.1754, 0.4809], ["O", "1a", 0.0392, 0.386, 0.2242], ["O", "1a", 0.2697, 0.3068, 0.0718], ["O", "1a", 0.8636, 0.7304, 0.0358], ["N", "1a", 0.1614, 0.7386, 0.9024], ["N", "1a", 0.3439, 0.8128, 0.8552], ["N", "1a", 0.7949, 0.3049, 0.9758], ["Br", "1a", 0.7107, 0.6216, 0.4948]], "relaxed_in": "r²SCAN+rVV10", "starting_structure": "a measured one from the Crystallography Open Database"}, "values": {"mean_charges_e": {"C": 0.2, "H": 0.08, "O": -1.2, "N": -0.91, "Br": -0.1}, "charges_of_unlike_sites_e": {"C1": 0.01, "C2": 1.46, "C3": -0.03, "C4": -0.05, "C5": -0.04, "C6": 1.64, "C7": -0.02, "C8": 0.34, "C9": 0.44, "C10": 0.0, "C11": -0.03, "C12": -0.05, "C13": -0.02, "C14": 0.55, "C15": -0.14, "C16": 0.0, "C17": -0.06, "C18": -0.05, "C19": 0.37, "C20": -0.02, "C21": 0.37, "C22": -0.04, "C23": 0.03, "H1": 0.18, "H2": 0.06, "H3": 0.05, "H4": 0.08, "H5": 0.04, "H6": 0.08, "H7": 0.01, "H8": 0.06, "H9": 0.09, "H10": 0.09, "H11": 0.02, "H12": 0.04, "H13": 0.08, "H14": 0.09, "H15": 0.03, "H16": 0.04, "H17": 0.1, "H18": 0.06, "H19": 0.4, "H20": 0.05, "H21": 0.05, "H22": 0.04, "O1": -1.15, "O2": -1.24, "O3": -1.2, "N1": -0.92, "N2": -0.74, "N3": -1.05}, "mean_basin_volumes_Å3": {"C": 9.6, "H": 6.2, "O": 16.5, "N": 12.9, "Br": 37.5}}, "ground_state": {"method": "r²SCAN+rVV10", "program": "our DFT code", "energy_above_hull_meV_per_atom": 233, "magnetic_order": "none"}, "notes_on_the_results": {"notes": ["The remaining notes are on the crystal's structure and ground state.", "Its volume ends 6% smaller than in the measured structure from which it began. The calculation leaves out thermal and zero-point expansion."]}, "run_times": {"this_property": ["Our DFT code, r²SCAN+rVV10 single point with Bader charges (52 atoms, 100 k-points): 41 s on 16 vCPUs (AMD EPYC)."]}}